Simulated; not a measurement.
{"material": "amorphous Nb₄₃Si₃₅Ti₂₂ oxide", "family": "optical oxide films and glasses", "design": {"base": "Nb", "second": "Si", "second_percent": 35, "third": "Ti", "third_percent": 22, "fourth": null, "fourth_percent": 0}, "nominal_atomic_percent": {"Nb": 13.37, "O": 68.9, "Si": 10.89, "Ti": 6.84}, "method": "One cell of this glass, which learned potentials quenched from the melt and DFT then relaxed. One cell's values scatter about the glass's. Springs kept the hot anions from pairing. So fast a quench leaves more disorder than a real glass has, and the composition may really crystallise or unmix. VASP then calculated the cells in r²SCAN+rVV10 at one k-point, without spin. A cell counts as relaxed if no force is over 0.15 eV/Å. A learned potential proposes how the ions follow a strain or a field, and directions in which it slides are pinned. That can leave one cell's modulus a fifth too high. The moduli are Voigt's averages, an upper bound. Neighbours are counted within 1.32 times the cation's usual distance to its three nearest anions, and their means are over the cations. The mean bond length averages each kind of bond's median. The formation energy is from the elements' crystals and molecules, whose runs had their own cutoff and k-meshes, with no correction. The electrons' responses are plain r²SCAN's. The spectrum is of independent electrons on a finer mesh, with the empty bands raised by HSE06's shift. Tauc's line is fitted where α is 30,000 to 200,000 per cm, and no gap is given where it ends well below the cells' lowest transitions. The index is at 633 nm, from ε∞ in a finite field, with that spectrum's dispersion.", "check_against_measurements": {"summary": "Against measurements on dense films and bulk glasses of oxides and oxynitrides, this method's mean error, and its root-mean-square error in a change, were: density 1% low and 5% (45 cases); Young's modulus 18% low and 21% (29 cases); index 1% high and 3% (34 cases); dielectric constant κ 3% low and 37% (76 cases); Tauc gap 13% low and 23% (31 cases, and 1 with no value). Over amorphous materials of all sorts, they were 1% high and 2% for 50 bond lengths, and 1% high and 13% for 53 coordination numbers. No formation energy or thermal conductivity was compared.", "properties": {"density": {"bar": "met", "least_change_taken_as_resolved": "12%"}, "Young's modulus": {"bar": "missed, with an error in a change of 21% (23% among films), against a bar of 11% and 64% for predicting no change", "least_change_taken_as_resolved": "26%"}, "refractive index": {"bar": "missed, with an error in a change of 4.1% among films, against a bar of 3.5% and 19% for predicting no change", "least_change_taken_as_resolved": "7%"}, "dielectric constant κ": {"bar": "missed, with an error in a change of 37% (45% among films), against a bar of 15% and 90% for predicting no change", "least_change_taken_as_resolved": "57%"}, "Tauc gap": {"bar": "missed, with an error in a change of 23%, against a bar of 9% and 39% for predicting no change", "least_change_taken_as_resolved": "26%"}, "mean bond length": {"bar": "missed, with an error in a change of 2.7% among films, against a bar of 2% and 22% for predicting no change", "least_change_taken_as_resolved": "4%"}, "mean coordination number": {"bar": "missed, with an error in a change of 13% (15% among films), against a bar of 10% and 69% for predicting no change", "least_change_taken_as_resolved": "17%"}}}, "atoms_in_the_cell": {"Nb": 14, "O": 71, "Si": 11, "Ti": 7}, "density_g_per_cm3": 3.465, "youngs_modulus_gpa": 67.921, "mean_coordination": 4.938, "mean_bond_length_angstrom": 1.837, "formation_energy_ev_per_atom": -2.957, "static_dielectric_constant": 14.497, "refractive_index": 1.959, "tauc_gap_ev": 4.293, "bulk_modulus_gpa": 47.256, "shear_modulus_gpa": 26.943, "electronic_dielectric_constant": 3.667, "hse06_gap_between_levels_at_gamma_ev": 4.21, "failures": [], "structure_from_the_learned_potential": {"cubic_cell_side_angstrom": 11.4, "positions_angstrom": {"Nb": [[1.01, 6.752, 3.11], [2.553, 6.632, 0.238], [2.424, 4.45, 5.705], [5.086, 1.877, 8.955], [1.296, 11.028, 7.712], [0.957, 9.997, 11.033], [8.487, 0.961, 8.42], [11.296, 9.422, 4.67], [9.559, 5.351, 1.34], [6.5, 10.166, 10.25], [4.288, 3.712, 0.837], [10.422, 3.422, 6.686], [0.827, 1.375, 4.661], [4.689, 7.447, 2.136]], "O": [[4.158, 0.511, 2.066], [6.61, 0.082, 2.534], [6.548, 4.727, 4.381], [5.654, 3.627, 2.111], [9.534, 8.924, 4.801], [7.051, 9.334, 5.25], [5.359, 10.693, 0.24], [1.415, 9.295, 9.069], [7.558, 0.47, 4.925], [0.179, 2.984, 8.256], [7.873, 11.327, 9.996], [7.574, 2.476, 3.326], [3.13, 2.445, 9.115], [0.456, 5.065, 6.357], [6.953, 2.125, 8.677], [7.72, 11.024, 7.301], [4.955, 9.335, 2.395], [10.652, 6.337, 2.619], [11.133, 11.277, 4.248], [5.071, 4.104, 8.663], [6.934, 5.343, 7.185], [0.431, 7.333, 5.009], [11.194, 2.923, 5.031], [8.941, 7.106, 0.821], [10.078, 6.994, 6.927], [9.756, 4.911, 10.883], [1.788, 5.316, 4.086], [0.567, 0.934, 6.569], [5.596, 6.531, 9.138], [1.171, 0.349, 9.576], [4.09, 5.592, 1.463], [1.28, 8.218, 0.211], [1.703, 11.117, 1.065], [0.659, 8.773, 3.124], [2.925, 11.285, 7.103], [5.242, 1.578, 4.338], [7.924, 8.495, 2.842], [0.499, 2.68, 11.197], [4.155, 5.05, 5.51], [2.631, 7.375, 2.307], [2.479, 2.623, 5.441], [2.584, 4.8, 7.559], [9.365, 2.6, 9.735], [7.994, 4.784, 2.133], [2.083, 6.666, 9.745], [6.164, 8.982, 8.796], [5.293, 10.963, 6.025], [5.399, 7.401, 6.649], [1.352, 7.307, 7.378], [3.661, 8.247, 8.383], [4.722, 1.945, 7.056], [1.302, 5.364, 1.36], [2.486, 0.455, 4.138], [9.464, 4.704, 8.123], [10.566, 3.81, 1.886], [0.921, 2.023, 2.787], [7.81, 6.928, 5.145], [3.145, 4.729, 10.859], [5.224, 0.109, 9.287], [9.173, 2.114, 6.94], [2.818, 2.724, 1.47], [6.374, 7.054, 1.395], [3.993, 7.762, 0.184], [5.083, 7.024, 3.917], [9.288, 4.594, 5.587], [10.254, 0.471, 8.764], [0.62, 9.71, 6.391], [10.67, 10.166, 11.187], [7.448, 4.676, 9.727], [5.073, 2.707, 10.906], [7.418, 9.106, 0.171]], "Si": [[6.309, 5.151, 8.681], [9.01, 4.203, 9.621], [6.895, 10.782, 5.918], [7.704, 7.99, 1.304], [0.196, 6.662, 6.487], [8.045, 8.382, 4.447], [5.305, 10.822, 1.839], [2.124, 7.863, 8.66], [6.714, 1.175, 3.748], [6.937, 3.937, 3.063], [5.199, 7.81, 8.19]], "Ti": [[4.164, 0.948, 5.702], [0.833, 3.451, 1.378], [11.28, 1.878, 9.623], [2.435, 0.868, 2.219], [5.7, 6.083, 5.352], [3.241, 4.181, 9.082], [8.649, 5.882, 6.545]]}}, "structure_relaxed_by_dft": {"cubic_cell_side_angstrom": 11.387, "positions_angstrom": {"Nb": [[1.001, 6.759, 3.117], [2.538, 6.628, 0.228], [2.424, 4.447, 5.709], [5.093, 1.872, 8.927], [1.254, 11.035, 7.713], [0.963, 9.987, 11.038], [8.49, 0.95, 8.401], [11.272, 9.415, 4.666], [9.557, 5.348, 1.334], [6.504, 10.159, 10.231], [4.29, 3.717, 0.835], [10.441, 3.402, 6.686], [0.836, 1.385, 4.674], [4.67, 7.447, 2.144]], "O": [[4.171, 0.546, 2.057], [6.613, 0.067, 2.527], [6.558, 4.697, 4.387], [5.655, 3.608, 2.104], [9.511, 8.905, 4.757], [7.023, 9.303, 5.25], [5.36, 10.694, 0.227], [1.41, 9.3, 9.075], [7.548, 0.449, 4.922], [0.194, 2.976, 8.274], [7.88, 11.325, 9.995], [7.577, 2.458, 3.311], [3.118, 2.422, 9.072], [0.465, 5.065, 6.376], [6.961, 2.126, 8.659], [7.729, 10.991, 7.289], [4.929, 9.335, 2.382], [10.634, 6.351, 2.618], [11.138, 11.262, 4.24], [5.06, 4.091, 8.637], [6.93, 5.317, 7.171], [0.418, 7.33, 5.008], [11.224, 2.965, 5.011], [8.92, 7.085, 0.813], [10.059, 6.986, 6.931], [9.765, 4.885, 10.867], [1.79, 5.323, 4.104], [0.523, 0.965, 6.556], [5.593, 6.516, 9.131], [1.178, 0.373, 9.58], [4.084, 5.582, 1.45], [1.26, 8.21, 0.251], [1.716, 11.118, 1.067], [0.69, 8.774, 3.126], [2.878, 11.299, 7.08], [5.242, 1.565, 4.333], [7.862, 8.457, 2.832], [0.505, 2.685, 11.2], [4.16, 5.036, 5.52], [2.652, 7.367, 2.325], [2.486, 2.608, 5.453], [2.582, 4.829, 7.564], [9.348, 2.577, 9.72], [7.992, 4.785, 2.133], [2.038, 6.679, 9.737], [6.158, 8.976, 8.777], [5.277, 10.946, 6.042], [5.395, 7.378, 6.647], [1.357, 7.328, 7.354], [3.655, 8.234, 8.38], [4.721, 1.954, 7.035], [1.29, 5.378, 1.376], [2.488, 0.463, 4.127], [9.471, 4.674, 8.103], [10.559, 3.813, 1.92], [0.918, 2.023, 2.776], [7.797, 6.897, 5.131], [3.108, 4.72, 10.841], [5.221, 0.103, 9.27], [9.174, 2.101, 6.909], [2.815, 2.746, 1.479], [6.33, 7.027, 1.35], [3.972, 7.751, 0.158], [5.113, 7.001, 3.906], [9.309, 4.585, 5.568], [10.264, 0.453, 8.738], [0.574, 9.723, 6.404], [10.665, 10.18, 11.194], [7.445, 4.665, 9.714], [5.05, 2.718, 10.862], [7.4, 9.083, 0.159]], "Si": [[6.3, 5.135, 8.667], [9.007, 4.184, 9.606], [6.878, 10.751, 5.917], [7.665, 7.958, 1.288], [0.193, 6.663, 6.489], [8.014, 8.356, 4.434], [5.298, 10.82, 1.827], [2.112, 7.869, 8.65], [6.717, 1.16, 3.74], [6.942, 3.921, 3.055], [5.194, 7.797, 8.185]], "Ti": [[4.152, 0.949, 5.69], [0.833, 3.455, 1.402], [11.273, 1.87, 9.64], [2.442, 0.886, 2.212], [5.706, 6.057, 5.35], [3.226, 4.156, 9.071], [8.649, 5.859, 6.526]]}}, "run_times": ["melt and quench on the learned potential PET-MAD-S 1.6 (with VASP's single points, to correct its pressure), 6 runs (96 to 103 atoms): 3,842 to 9,255 s each on 4 vCPUs (AMD EPYC, Intel Xeon).", "r²SCAN+rVV10 relaxation in VASP, 6 runs (96 to 103 atoms): 464 to 3,316 s each on 16 vCPUs (AMD EPYC, Intel Xeon).", "r²SCAN response to a field in VASP, 4 runs (96 to 103 atoms): 2,751 to 3,922 s each on 16 vCPUs (AMD EPYC, Intel Xeon).", "r²SCAN response to a field in VASP (again, by damped steps, as the Born charges had missed their sum rule), 2 runs (103 atoms): 3,639 to 8,833 s each on 16 vCPUs (AMD EPYC).", "r²SCAN+rVV10 force constants in VASP, 4 runs (96 to 103 atoms): 625 to 1,808 s each on 16 vCPUs (AMD EPYC).", "r²SCAN+rVV10 elastic constants in VASP, 6 runs (96 to 103 atoms): 1,041 to 2,631 s each on 16 vCPUs (AMD EPYC, Intel Xeon).", "HSE06 levels in VASP, 4 runs (96 to 103 atoms): 247 to 541 s each on 16 vCPUs (AMD EPYC).", "r²SCAN optical spectrum in VASP, 4 runs (96 to 103 atoms): 727 to 1,623 s each on 16 vCPUs (AMD EPYC)."]}